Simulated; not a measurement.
{"formula": "TaCo4Au", "space_group": "F-43m", "property": "Bader charges", "method": {"name": "r²SCAN, with Bader's analysis of the density", "program": "our DFT code", "known_error": "In our tests on over 100 crystals, our DFT code's and VASP's mean charges of an element differed by 0.01 e in the median, and by about 0.3 e at most, in perchlorates, where our DFT code's match a calculation with all the electrons."}, "notes": ["A Bader charge is not an oxidation state: in a salt it's usually smaller, and in an alloy it also counts how the atoms share the space.", "Our own script averages the atoms' charges, and gives any maximum of the density on a bond between two like atoms of a non-metal or metalloid to those atoms.", "Electrons between the atoms, as in an electride, count as an atom's unless the density has a maximum there.", "The values leave out spin–orbit coupling.", "The remaining notes are on the crystal's structure and ground state.", "r²SCAN puts the magnetic metals Cr, Fe and Co too low in energy beside many of their compounds, so one that has been made can seem unstable, most of all where that element is among its competing phases.", "r²SCAN can give a metal moments that are too large, or that the real one lacks, and can choose the wrong order."], "values": {"mean_charges_e": {"Ta": 1.35, "Co": -0.13, "Au": -0.82}, "mean_basin_volumes_Å3": {"Ta": 13.6, "Co": 11.2, "Au": 18.3}}, "structure": {"cell": {"a": 6.743}, "sites": [["Ta", "4a", 0, 0, 0], ["Co", "16e", 0.6259, 0.6259, 0.6259], ["Au", "4c", 0.25, 0.25, 0.25]], "relaxed_in": "r²SCAN", "starting_structure": "a calculated one from the Alexandria database"}, "ground_state": {"method": "r²SCAN", "program": "our DFT code", "energy_above_hull_meV_per_atom": 25, "magnetic_order": "ferromagnetic"}, "run_times": {"this_property": ["Our DFT code, r²SCAN single point with Bader charges (6 atoms, 11×11×11 k-mesh, spin-polarised): 46 s on 4 vCPUs (AMD EPYC)."]}}